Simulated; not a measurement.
{"formula": "Sr2Cu4Ge3Si", "space_group": "P-4m2", "property": "plasma frequency and Fermi velocity", "method": {"name": "r²SCAN", "program": "The DFT code and BoltzTraP2 26.3.1", "known_error": "In our tests on 28 metals, its plasma frequencies missed the measured ones by 13% in the median and were mostly too high, most of all in the magnets Fe and FeSn, at 1.7 and 2.6 times the measured."}, "notes": ["BoltzTraP2 interpolated the bands from 288 irreducible k-points. The sums over the Fermi surface are at 300 K, without spin–orbit coupling. The plasma frequency is Drude's, unscreened. All electrons are taken to have one mean free path λ, which isn't calculated. Correlations that make electrons heavier are left out."], "values": {"plasma_frequency_eV": 5.49, "rms_fermi_velocity_1e5_m_per_s": 7.6, "resistivity_times_mean_free_path_1e-16_ohm_m2": 12.7, "lowest_plasma_frequency_eV": 4.4, "highest_plasma_frequency_eV": 5.97, "resistivity_times_mean_free_path_along_best_axis_1e-16_ohm_m2": 10.7, "resistivity_times_mean_free_path_along_worst_axis_1e-16_ohm_m2": 20.2}, "structure": {"cell": {"a": 4.214, "c": 10.182}, "sites": [["Sr", "2g", 0, 0.5, 0.2481], ["Cu", "1a", 0, 0, 0], ["Cu", "1b", 0.5, 0.5, 0], ["Cu", "2g", 0, 0.5, 0.6252], ["Ge", "1c", 0.5, 0.5, 0.5], ["Ge", "2g", 0, 0.5, 0.8735], ["Si", "1d", 0, 0, 0.5]], "relaxed_in": "r²SCAN", "starting_structure": "a calculated one from the Alexandria database"}, "ground_state": {"method": "r²SCAN", "program": "dft", "energy_above_hull_meV_per_atom": 74, "magnetic_order": "none"}, "notes_on_the_results": {"notes": ["The plasma frequency is 5.97 eV in the ab plane and 4.40 along c, with a root mean square of 5.49. On their own k-mesh, these sums have 0.36 states per eV and atom at the Fermi level.", "The resistivity times λ is 10.7 × 10⁻¹⁶ Ω m² in the ab plane and 20.2 along c, with a harmonic mean of 12.7."]}, "run_times": {"this_property": ["r²SCAN single point with band energies (10 atoms, 256 k-points, bands at 50 k-points): 30 s on 4 vCPUs (AMD EPYC).", "r²SCAN single point with band energies, 4 runs (10 atoms, 256 k-points): from 14 s (bands at 126 k-points) to 31 s (bands at 320 k-points) on 16 vCPUs (AMD EPYC), summing to 97 s.", "BoltzTraP2, band interpolation and Boltzmann transport, 3 runs (10 atoms, 5 bands): from 5 s (50 irreducible k-points) to 9 s (288 irreducible k-points) on 4 vCPUs (AMD EPYC), summing to 21 s.", "Together these used 29 vCPU-minutes."]}}